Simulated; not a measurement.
{"material": "amorphous SiO₂/largely crystalline HfO₂ with an oxide layer of 75% Mo and 25% Gd", "family": "dipole layers between amorphous silica and largely crystalline hafnia", "design": {"dopant": "Mo", "codopant": "Gd", "share": 25}, "added_cations_1e14_per_cm2": {"Gd": 1.81, "Mo": 5.44}, "method": "Learned potentials made this structure. NEP89 quenched the two films, and PET-MAD relaxed them, and then, with every mass set to 25 u, melted the middle of the stack at 5000 K, held it at 3200 K for 4.5 ps, cooled it to 1400 K in 9 ps and then to 100 K, and relaxed it. r²SCAN in VASP at 420 eV (PAW, Γ point, dipole correction) then relaxed it for up to 12 steps, towards 0.12 eV/Å. Atoms tagged 0 stayed where the potentials put them, and those tagged 2 moved as one body. A threshold shift is the vacuum step of a blank, which is the same stack with a layer of HfO₂, less this stack's. The learned potential is poor for open 4f shells, so it melted Y in place of Gd, and only the DFT relaxation tells the two apart. There Gd is trivalent, with its 4f electrons held in the core, so their levels are left out of the gap. Our DFT code has no PAW file of Eu, Gd or Yb with 4f in the core, so VASP calculated these cells. The undoped ones are our DFT code's.", "check_against_measurements": "This method missed its check: for six elements, differences between mean shifts were 0.32 V off, where 0.25 was allowed and predicting no change gives 0.44. That supports a large change's direction, and not its size. The other quantities are unchecked. Measured with Gd alone, in other stacks: about −0.35 V from a cap of unknown dose, though +0.11 V without the gate's silicon overlayer (Caraveo-Frescas et al., Applied Physics Letters, 2012). No measured shift was compared for Mo.", "limits": "There is no silicon channel, gate metal or fixed charge, and the layer was put at the interface by hand. The potentials have no explicit long-range electrostatics. PET-MAD's energies favour large dipoles more than r²SCAN's do, so it probably exaggerates differences between layers. The slab's free faces can set its gap. The melt's height is fixed by an assumed volume for each oxide, which the added thickness mostly repeats.", "note": "This is one small glass. Its step scatters from glass to glass by 0.6 to 1.2 V, depending on the layer, so only the mean of many is a prediction. A state's shares are of its weight inside VASP's PAW spheres, and another division would give other shares.", "zero_of_the_shifts": "The blank only adds HfO₂ to HfO₂, which should shift nothing, yet its vacuum step lies 0.26 ± 0.05 V from that of the stack with no layer, for an unknown cause. So the zero of these shifts is unsure by about that much, and those from the blank were mostly more negative than the measured ones.", "threshold_shift_of_all_cells_V": {"mean": -0.372, "standard_error": 0.076, "cells": 127, "mean_from_the_stack_with_no_layer": -0.111}, "r2SCAN": {"vacuum_step_hafnia_less_silica_eV": -0.623, "slab_gap_eV": 2.184, "highest_filled_state_shares": {"Si": 0.0, "O": 0.95, "Hf": 0.05, "Mo": 0.0, "Gd": 0.0}, "lowest_empty_state_shares": {"Si": 0.02, "O": 0.24, "Hf": 0.05, "Mo": 0.69, "Gd": 0.0}, "threshold_shift_V": -0.624, "largest_force_left_eV_per_angstrom": 0.742, "dopants": {"Gd": {"effective_coordination_number": 5.5, "oxygen_bond_angstrom": 2.277, "share_of_its_oxygens_on_Si": 0.08, "share_of_its_oxygens_on_Hf": 0.46}, "Mo": {"effective_coordination_number": 3.89, "oxygen_bond_angstrom": 1.782, "share_of_its_oxygens_on_Si": 0.28, "share_of_its_oxygens_on_Hf": 0.28}}, "Si_O_Si_bridges": 44, "oxygens_on_one_Si": 8, "O_O_bonds": 0}, "structure_from_the_learned_potentials": {"cell_angstrom": [10.5, 10.5, 31.0], "elements": "Si O O O O O O Si O Si O O Si O Si Si O O O O O O O Si O Si Si Si O Si O O Si O Si O O O Si Si O O O O O O Si Si O O O O O O Si Si O O O O O Si Si O O O O Si O Si O Si Hf O O Hf O O Hf Hf Hf O O Hf O O Hf O O O O O O Hf Hf O O Hf O O O O O O O O Hf O O Hf O O Hf Hf O O Hf O O O O O O Hf O Hf O O O Hf O O O Hf Hf Hf Hf O O O O O Hf Hf O O O O O O O Mo Mo Mo O O O O O O O O O O O Mo Gd Gd O O O Mo Mo", "tags": "11101010101011101001100101010110001111101001011000011100110100110100000121111222111222112121221211121112111222122122121122212111121221212121222211111111111111111111111111111", "positions_angstrom": [[7.457, 4.159, 12.188], [3.344, 10.158, 10.948], [0.406, 5.251, 14.041], [4.388, 4.452, 6.383], [2.561, 7.734, 11.736], [7.135, 4.186, 6.316], [2.125, 2.837, 12.413], [8.097, 5.47, 6.691], [7.623, 2.699, 12.959], [2.338, 1.19, 6.127], [5.924, 1.075, 10.123], [5.652, 2.505, 7.76], [5.71, 7.347, 9.911], [7.103, 6.522, 10.15], [10.079, 5.462, 12.713], [0.326, 8.301, 8.752], [8.389, 8.827, 12.109], [5.387, 7.601, 8.36], [7.51, 8.94, 7.294], [6.085, 9.737, 13.122], [3.856, 5.972, 12.969], [2.685, 3.723, 8.095], [7.8, 0.941, 7.884], [1.442, 3.732, 11.244], [9.202, 10.196, 5.738], [5.9, 10.372, 14.576], [0.176, 9.542, 6.07], [3.244, 6.303, 11.499], [9.549, 5.746, 5.99], [4.352, 0.975, 10.719], [10.234, 6.955, 12.104], [5.148, 8.707, 6.098], [6.307, 1.23, 8.532], [0.181, 9.492, 7.684], [2.101, 9.086, 10.982], [5.987, 4.606, 12.679], [9.65, 8.242, 9.856], [4.479, 6.493, 10.482], [7.355, 5.113, 9.408], [5.132, 10.328, 6.355], [0.909, 0.425, 18.694], [1.743, 5.409, 6.155], [5.978, 4.854, 8.596], [2.351, 5.071, 10.972], [0.517, 6.892, 7.962], [3.559, 1.894, 9.678], [5.414, 5.955, 13.344], [0.481, 6.482, 6.388], [0.49, 7.967, 5.602], [2.345, 2.781, 5.669], [3.814, 0.568, 5.809], [6.022, 8.679, 10.786], [1.75, 8.651, 9.463], [10.488, 4.309, 11.628], [2.765, 4.144, 6.525], [6.256, 7.944, 7.03], [7.61, 4.008, 10.579], [6.342, 7.202, 12.947], [8.501, 5.274, 8.266], [5.642, 9.28, 15.766], [6.557, 0.323, 5.692], [7.849, 10.387, 6.623], [6.781, 8.595, 12.223], [0.617, 9.419, 11.663], [1.267, 0.123, 5.497], [1.166, 2.785, 9.936], [5.297, 0.058, 7.98], [2.272, 2.344, 8.84], [1.971, 1.234, 7.71], [5.749, 4.013, 7.206], [7.004, 6.656, 6.411], [9.836, 8.385, 11.479], [10.04, 2.243, 25.067], [9.645, 9.19, 19.821], [4.694, 0.513, 21.177], [0.531, 5.735, 21.369], [1.911, 0.492, 21.751], [3.642, 3.992, 25.494], [2.2, 7.49, 23.972], [4.791, 5.74, 25.06], [3.151, 7.389, 20.222], [9.956, 4.019, 21.712], [7.178, 3.923, 21.84], [10.038, 5.742, 25.076], [6.04, 5.741, 23.475], [6.082, 0.49, 25.442], [0.576, 2.231, 21.368], [1.973, 4.063, 21.869], [8.891, 7.493, 25.503], [7.092, 2.235, 19.835], [8.894, 0.499, 25.502], [5.386, 4.552, 17.5], [8.892, 3.991, 25.498], [4.789, 9.237, 25.066], [8.454, 7.498, 20.131], [0.79, 9.235, 23.491], [10.406, 5.532, 16.985], [5.761, 2.23, 21.392], [0.493, 2.791, 17.228], [0.833, 3.994, 25.44], [2.026, 9.0, 19.886], [1.931, 5.74, 19.855], [8.004, 3.988, 18.145], [3.318, 9.239, 23.678], [5.341, 5.874, 14.984], [5.762, 0.667, 17.739], [0.573, 9.235, 21.33], [8.57, 2.243, 23.678], [0.834, 0.492, 25.44], [7.456, 7.492, 23.969], [7.936, 5.513, 15.816], [3.642, 7.49, 25.493], [10.041, 9.241, 25.078], [5.782, 5.78, 21.37], [8.569, 9.244, 23.691], [3.314, 5.74, 23.677], [8.548, 0.425, 20.081], [0.797, 2.241, 23.485], [4.408, 5.753, 19.804], [7.196, 0.529, 21.804], [0.788, 5.745, 23.489], [3.321, 2.239, 23.684], [6.083, 3.997, 25.441], [3.196, 4.086, 20.222], [3.643, 0.488, 25.497], [5.864, 9.316, 21.342], [3.343, 10.208, 17.224], [0.144, 0.271, 16.021], [4.691, 7.455, 17.309], [7.456, 0.493, 23.974], [7.189, 7.54, 21.821], [8.568, 5.743, 23.688], [6.082, 7.487, 25.436], [8.508, 4.018, 20.271], [7.453, 3.993, 23.969], [6.254, 2.707, 18.075], [4.789, 2.24, 25.073], [1.97, 7.404, 21.863], [6.043, 2.247, 23.49], [9.94, 7.467, 21.588], [0.832, 7.492, 25.45], [6.043, 9.236, 23.484], [2.204, 3.99, 23.968], [2.206, 0.489, 23.97], [1.984, 2.5, 19.892], [4.844, 1.065, 14.627], [4.65, 3.948, 21.633], [9.926, 0.457, 21.587], [9.42, 2.664, 15.122], [4.607, 9.07, 19.25], [7.163, 5.729, 20.012], [3.245, 1.829, 13.628], [4.897, 9.617, 17.507], [10.379, 1.126, 17.458], [4.485, 1.679, 12.164], [7.174, 9.27, 19.857], [2.265, 0.49, 13.821], [4.623, 2.686, 19.318], [6.743, 2.865, 15.945], [7.473, 0.469, 14.85], [9.61, 2.298, 19.938], [8.239, 7.185, 18.01], [4.674, 7.627, 21.518], [8.476, 5.188, 12.862], [2.958, 2.999, 14.94], [8.691, 5.595, 17.331], [1.132, 4.172, 15.677], [2.935, 0.534, 19.731], [9.633, 5.687, 19.78], [8.606, 0.894, 17.972], [2.897, 5.443, 16.532], [7.825, 2.239, 14.726], [4.578, 5.84, 16.623]]}, "structure_after_r2SCAN": {"cell_angstrom": [10.5, 10.5, 31.0], "elements": "Si O O O O O O Si O Si O O Si O Si Si O O O O O O O Si O Si Si Si O Si O O Si O Si O O O Si Si O O O O O O Si Si O O O O O O Si Si O O O O O Si Si O O O O Si O Si O Si Hf O O Hf O O Hf Hf Hf O O Hf O O Hf O O O O O O Hf Hf O O Hf O O O O O O O O Hf O O Hf O O Hf Hf O O Hf O O O O O O Hf O Hf O O O Hf O O O Hf Hf Hf Hf O O O O O Hf Hf O O O O O O O Mo Mo Mo O O O O O O O O O O O Mo Gd Gd O O O Mo Mo", "tags": "11101010101011101001100101010110001111101001011000011100110100110100000121111222111222112121221211121112111222122122121122212111121221212121222211111111111111111111111111111", "positions_angstrom": [[7.538, 4.231, 12.233], [3.38, 10.153, 10.97], [0.558, 5.429, 14.093], [4.388, 4.452, 6.383], [2.541, 7.746, 11.755], [7.135, 4.186, 6.316], [2.199, 2.85, 12.504], [8.097, 5.47, 6.691], [7.654, 2.798, 13.021], [2.338, 1.19, 6.127], [5.945, 1.08, 10.119], [5.652, 2.505, 7.76], [5.745, 7.416, 9.922], [7.127, 6.574, 10.121], [10.17, 5.544, 12.785], [0.326, 8.301, 8.752], [8.432, 8.959, 12.087], [5.387, 7.601, 8.36], [7.51, 8.94, 7.294], [6.166, 9.879, 13.145], [3.965, 6.145, 13.074], [2.685, 3.723, 8.095], [7.8, 0.941, 7.884], [1.537, 3.749, 11.333], [9.202, 10.196, 5.738], [6.129, 10.6, 14.58], [0.176, 9.542, 6.07], [3.322, 6.355, 11.584], [9.549, 5.746, 5.99], [4.372, 0.98, 10.716], [10.226, 7.027, 12.132], [5.148, 8.707, 6.098], [6.307, 1.23, 8.532], [0.181, 9.492, 7.684], [2.121, 9.101, 10.982], [6.057, 4.748, 12.621], [9.666, 8.262, 9.865], [4.53, 6.58, 10.545], [7.357, 5.143, 9.417], [5.132, 10.328, 6.355], [1.513, 0.971, 18.818], [1.743, 5.409, 6.155], [5.978, 4.854, 8.596], [2.498, 5.062, 11.093], [0.517, 6.892, 7.962], [3.568, 1.854, 9.644], [5.544, 6.074, 13.377], [0.481, 6.482, 6.388], [0.49, 7.967, 5.602], [2.345, 2.781, 5.669], [3.814, 0.568, 5.809], [6.065, 8.762, 10.78], [1.756, 8.652, 9.466], [10.604, 4.385, 11.716], [2.765, 4.144, 6.525], [6.256, 7.944, 7.03], [7.692, 4.092, 10.618], [6.44, 7.333, 12.948], [8.501, 5.274, 8.266], [5.832, 9.602, 15.82], [6.557, 0.323, 5.692], [7.849, 10.387, 6.623], [6.829, 8.733, 12.223], [0.648, 9.478, 11.653], [1.267, 0.123, 5.497], [1.24, 2.824, 10.004], [5.297, 0.058, 7.98], [2.272, 2.344, 8.84], [1.971, 1.234, 7.71], [5.749, 4.013, 7.206], [7.004, 6.656, 6.411], [9.86, 8.452, 11.484], [10.685, 2.735, 25.344], [10.289, 9.714, 20.147], [5.364, 0.944, 21.396], [1.185, 6.221, 21.647], [2.558, 1.0, 22.012], [4.287, 4.484, 25.77], [2.844, 7.983, 24.249], [5.435, 6.232, 25.337], [3.802, 7.873, 20.49], [10.605, 4.512, 21.989], [7.819, 4.414, 22.106], [10.683, 6.234, 25.352], [6.685, 6.233, 23.752], [6.727, 0.982, 25.718], [1.218, 2.73, 21.655], [2.631, 4.555, 22.143], [9.535, 7.986, 25.779], [7.718, 2.672, 20.134], [9.538, 0.991, 25.778], [5.922, 4.78, 17.678], [9.536, 4.483, 25.774], [5.434, 9.73, 25.342], [9.117, 8.011, 20.452], [1.434, 9.728, 23.767], [10.7, 5.958, 17.014], [6.399, 2.685, 21.676], [0.863, 3.102, 17.03], [1.478, 4.486, 25.717], [2.653, 9.49, 20.179], [2.583, 6.221, 20.136], [8.542, 4.443, 18.446], [3.962, 9.731, 23.955], [5.642, 5.927, 14.997], [6.314, 0.978, 17.95], [1.228, 9.735, 21.627], [9.214, 2.736, 23.955], [1.478, 0.984, 25.717], [8.1, 7.985, 24.245], [7.982, 6.218, 16.366], [4.286, 7.982, 25.769], [10.685, 9.734, 25.354], [6.44, 6.257, 21.642], [9.213, 9.737, 23.968], [3.959, 6.233, 23.953], [9.177, 0.925, 20.425], [1.441, 2.734, 23.761], [5.057, 6.22, 20.116], [7.838, 1.023, 22.118], [1.433, 6.237, 23.765], [3.965, 2.732, 23.96], [6.728, 4.489, 25.717], [3.853, 4.561, 20.501], [4.287, 0.981, 25.773], [6.521, 9.779, 21.675], [3.846, 10.595, 17.491], [0.4, 0.381, 16.312], [5.411, 7.693, 17.428], [8.101, 0.986, 24.25], [7.839, 8.008, 22.119], [9.212, 6.236, 23.964], [6.726, 7.979, 25.713], [9.152, 4.5, 20.557], [8.098, 4.486, 24.245], [6.909, 3.027, 18.336], [5.433, 2.733, 25.349], [2.629, 7.891, 22.141], [6.687, 2.739, 23.767], [10.608, 7.954, 21.865], [1.477, 7.985, 25.727], [6.688, 9.729, 23.76], [2.849, 4.482, 24.244], [2.85, 0.982, 24.246], [2.602, 3.005, 20.161], [5.221, 1.42, 14.584], [5.304, 4.4, 21.892], [10.582, 0.965, 21.891], [9.744, 2.609, 14.895], [5.171, 9.325, 19.378], [7.813, 6.239, 20.268], [3.486, 2.039, 13.719], [5.411, 9.955, 17.671], [10.841, 1.475, 17.616], [4.52, 1.721, 12.131], [7.811, 9.759, 20.196], [2.561, 0.724, 14.173], [5.268, 3.089, 19.585], [7.349, 3.035, 16.183], [7.741, 0.535, 14.838], [10.24, 2.784, 20.237], [8.948, 7.794, 18.369], [5.327, 8.116, 21.775], [8.576, 5.21, 12.974], [3.324, 3.378, 14.896], [9.083, 6.14, 17.689], [1.62, 4.692, 15.772], [3.57, 1.031, 19.926], [10.273, 6.162, 20.066], [9.115, 1.367, 18.31], [3.452, 5.803, 16.801], [8.103, 2.312, 14.754], [5.176, 6.085, 16.756]]}, "run_times": ["melt and quench of 2 cells with the learned potential PET-MAD, 64 runs (173 atoms): 2,677 to 6,083 s each on 4 vCPUs (AMD EPYC, Intel Xeon).", "r²SCAN relaxation in VASP, 128 runs (173 atoms): 1,698 to 10,120 s each on 16 vCPUs (AMD EPYC, Intel Xeon).", "HSE06 single point in VASP, 4 runs (173 atoms): 1,449 to 2,208 s each on 16 vCPUs (AMD EPYC, Intel Xeon)."]}